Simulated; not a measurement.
{"formula": "La12Ru6Bi", "space_group": "Im-3", "property": "orbital make-up of the electronic states", "method": {"name": "r²SCAN, with Löwdin's projections of the states", "program": "our DFT code", "known_error": "In our tests on 61 crystals, our DFT code and VASP agreed within 0.05 eV on a centre and 1 point on a share nine times in ten, but another choice of orbitals often changes a share by 10 to 60% of itself, and typically moves a centre by 0.1 eV, or by 0.3 for an early metal's d and 0.7 for a metal's p."}, "notes": ["Our DFT code projects the states on free atoms' orbitals, made orthogonal by Löwdin's method, and our own script averages over energy, so counts and shares are approximate.", "A shell's centre is the mean energy of the middle 80% of its filled states, over all its element's atoms, and its marks are the means around their 10% and 90% points. Its count includes its share of the bonds, so a formally empty shell has one too.", "Energies are from the Fermi level, and states are counted down to −12 eV, or −17 for La 5d, Bi 6s and Bi 6p. A shell may have gaps between its marks, so its centre is a mean and needn't be a level. Weight in a distant band can pull a mark far out, and the centre too.", "Densities of states are of both spins, and are converged to about 5%, except beside narrow peaks and in dips. Those at the Fermi level are averaged over about 0.1 eV, so beside a steep edge they take in its tail.", "The rest of the states lies in shells that aren't named, such as most elements' outer s, or in no orbital, as between the atoms. Most metals' empty p shells aren't projected on, so their neighbours' counts and shares take in part of that weight.", "The d shell of La is wide enough to take in part of the neighbours' states, so its weight in the filled states and at the Fermi level can be too high.", "The f shell of La is empty in the free atom, so its count is mixed in from other states, and its weight in the filled states and at the Fermi level depends much on the projection.", "These states are calculated without spin–orbit coupling, which would split Bi 6p."], "values": {"filled_shells": {"La 5d": {"electrons_per_atom": 2.1, "centre_eV": -1.67, "lower_mark_eV": -3.0, "upper_mark_eV": -0.2}, "La 4f": {"electrons_per_atom": 0.2, "centre_eV": -1.44, "lower_mark_eV": -2.7, "upper_mark_eV": -0.2}, "Ru 4d": {"electrons_per_atom": 7.4, "centre_eV": -1.93, "lower_mark_eV": -2.9, "upper_mark_eV": -0.7}, "Bi 6s": {"electrons_per_atom": 1.7, "centre_eV": -10.7, "lower_mark_eV": -10.7, "upper_mark_eV": -9.5}, "Bi 6p": {"electrons_per_atom": 3.7, "centre_eV": -2.31, "lower_mark_eV": -3.1, "upper_mark_eV": -1.0}}, "states_at_the_fermi_level_per_eV_per_atom": 1.03, "mean_states_per_eV_per_atom_in_ranges_from_the_fermi_level": {"−1.5 to 0 eV": 1.03, "−0.3 to 0 eV": 1.11, "0 to 0.3 eV": 0.81, "0 to 1.5 eV": 0.97}, "shares_at_the_fermi_level_percent": {"La 5d": 53, "Ru 4d": 20, "La 4f": 6, "Bi 6p": 3, "the rest": 18}, "states_at_the_fermi_level_per_eV_per_atom_of_its_element": {"La 5d": 0.87, "La 4f": 0.091, "Ru 4d": 0.66, "Bi 6s": 0.018, "Bi 6p": 0.56}}, "structure": {"cell": {"a": 10.355}, "sites": [["La", "24g", 0, 0.196, 0.3131], ["Ru", "12e", 0.1316, 0, 0.5], ["Bi", "2a", 0, 0, 0]], "relaxed_in": "r²SCAN", "starting_structure": "a calculated one from the Alexandria database"}, "ground_state": {"method": "r²SCAN", "program": "our DFT code", "energy_above_hull_meV_per_atom": 92, "magnetic_order": "none"}, "notes_on_the_results": {"notes": ["Within 1.5 eV of the Fermi level the density of states, per eV and atom and averaged over about 0.1 eV, is highest (1.56) at the upper end of that range. Within 1.5 eV of the Fermi level it is lowest (0.29) at +0.35 eV."]}, "run_times": {"this_property": ["Our DFT code, r²SCAN single point with density of states (19 atoms, 5×5×5 k-mesh, 9×9×9 k-mesh for the density of states): 69 s on 16 vCPUs (Intel Xeon)."]}}